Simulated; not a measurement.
{"formula": "PtVTe5", "space_group": "Cmcm", "property": "one free layer's structure and bands, and the energy to peel it off the crystal", "method": {"name": "r²SCAN+rVV10", "program": "dft", "known_error": "Layers with moments or a Hubbard U are all but untested against measurement, and in our tests of r²SCAN+rVV10 on others its exfoliation energies lay within the wide scatter of measurements for three crystals and 35% under the one measurement for a fourth, and of gapless layers only graphene has been compared, whose work function it put 0.3 eV too low."}, "notes": ["The layer's values leave out spin–orbit coupling.", "r²SCAN can give a metal moments that the real one lacks, so the layer's may be false, and so may the bands that it has with them.", "The shortest contact between the crystal's layers is Te–Te.", "The layer was relaxed with about 14 Å of vacuum between its images, keeping its symmetry, and wasn't tested for distortions or unstable vibrations. Its cell is converged to about 0.3% by its stress, with any steps made between relaxations in fixed cells.", "The space group and the ground state are the bulk crystal's, as are the sizes of the errors in the later notes, though their warnings about the method hold for the layer too.", "The remaining notes are on the crystal's structure and ground state.", "r²SCAN+rVV10 can give a metal moments that are too large, or that the real one lacks, and can choose the wrong order."], "structure": {"free_layer": {"layer_group_in_its_standard_setting": "pmma", "cell": {"a": 7.364, "b": 15.249, "gamma": 90.0}, "columns": ["element", "x", "y", "height_Å", "moment_within_its_sphere_μB"], "atoms": [["Pt", 0.2494, 0.0, 0.0, 0.01], ["Pt", 0.2494, 0.5, 0.0, 0.01], ["Pt", 0.7506, 0.0, 0.0, 0.01], ["Pt", 0.7506, 0.5, 0.0, 0.01], ["V", 0.0, 0.25, -0.146, -1.09], ["V", 0.5, 0.25, -0.12, -0.21], ["V", 0.5, 0.75, 0.12, -0.21], ["V", 0.0, 0.75, 0.146, -1.09], ["Te", 0.2536, 0.25, -2.179, 0.05], ["Te", 0.7464, 0.25, -2.179, 0.05], ["Te", 0.0, 0.084, -1.479, 0.05], ["Te", 0.0, 0.416, -1.479, 0.05], ["Te", 0.5, 0.0849, -1.455, 0.01], ["Te", 0.5, 0.4151, -1.455, 0.01], ["Te", 0.2502, 0.6509, -1.371, 0.04], ["Te", 0.2502, 0.8491, -1.371, 0.04], ["Te", 0.7498, 0.6509, -1.371, 0.04], ["Te", 0.7498, 0.8491, -1.371, 0.04], ["Te", 0.2502, 0.1509, 1.371, 0.04], ["Te", 0.2502, 0.3491, 1.371, 0.04], ["Te", 0.7498, 0.1509, 1.371, 0.04], ["Te", 0.7498, 0.3491, 1.371, 0.04], ["Te", 0.5, 0.5849, 1.455, 0.01], ["Te", 0.5, 0.9151, 1.455, 0.01], ["Te", 0.0, 0.584, 1.479, 0.05], ["Te", 0.0, 0.916, 1.479, 0.05], ["Te", 0.2536, 0.75, 2.179, 0.05], ["Te", 0.7464, 0.75, 2.179, 0.05]], "relaxed_in": "r²SCAN+rVV10"}, "bulk_crystal": {"cell": {"a": 3.7, "b": 13.142, "c": 15.443}, "sites": [["Pt", "4a", 0, 0, 0], ["V", "4c", 0, 0.4886, 0.25], ["Te", "4c", 0, 0.8334, 0.25], ["Te", "8f", 0, 0.0997, 0.1503], ["Te", "8f", 0, 0.3897, 0.0842]], "relaxed_in": "r²SCAN+rVV10", "starting_structure": "a guess, made by putting other elements into another crystal's structure, and relaxing or resizing it with learned potentials"}}, "values": {"exfoliation_energy_meV_per_Å2": 23.2, "exfoliation_energy_meV_per_atom": 95, "layer_band_gap_eV": 0.0, "layer_states_at_fermi_level_per_eV_per_atom": 0.36, "layer_work_function_eV": 4.97, "layer_magnetic_order": "ferromagnetic", "layer_net_moment_μB_per_formula_unit": 0.37, "layer_thickness_between_outermost_nuclei_Å": 4.36, "layer_strain_when_freed_percent": {"least": -1.3, "greatest": -0.5}, "layer_spacing_in_the_crystal_Å": 6.57, "shortest_contact_between_layers_Å": 3.9}, "ground_state": {"method": "r²SCAN+rVV10", "program": "dft", "energy_above_hull_meV_per_atom": 106, "magnetic_order": "antiferromagnetic"}, "notes_on_the_results": {"notes": ["Some of the moments that the layer has in the crystal died or turned over when it was freed, and no other order was tried."]}, "run_times": {"this_property": ["r²SCAN+rVV10 single point, 9 runs (28 atoms, spin-polarised): from 2.6 min (32 k-points, cell with vacuum) to 12 min (320 k-points) on 16 vCPUs (Intel Xeon), summing to 55 min.", "r²SCAN+rVV10 relaxation in a fixed cell, 4 runs (28 atoms, 32 k-points, spin-polarised, cell with vacuum): from 2.4 min (6 steps) to 4.5 min (5 steps) on 16 vCPUs (Intel Xeon), summing to 14 min.", "r²SCAN+rVV10 single point with band energies (28 atoms, 32 k-points, bands at 54 k-points, spin-polarised, cell with vacuum): 4.9 min on 16 vCPUs (Intel Xeon).", "Together these used 20 vCPU-hours."]}}